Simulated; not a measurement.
{"formula": "Sm2PuN4", "space_group": "Pbam", "property": "band gap", "method": {"name": "HSE06, without phonons or spin–orbit coupling", "program": "our DFT code", "known_error": "We have no test on such magnets, and in our tests on four magnetic dioxides of actinides HSE06 missed the measured gap by 0.3 eV on average."}, "notes": ["Whether the gap is direct is judged in the zone of the magnetic cell, which is twice as large as the crystal's primitive cell and folds its bands.", "Real 4f levels can lie within the gap, and absorb light below it.", "Spin–orbit coupling, which is left out, splits a partly filled f shell, and may change this gap markedly.", "The remaining notes are on the crystal's structure and ground state.", "Sm is calculated as trivalent, with its 4f electrons held in the core, so their moment and levels are left out. Its PAW file is pslibrary's, regenerated with an added f projector that was set by agreement with VASP.", "Sm's empty 4f level may really lie below the conduction band, and narrow the gap.", "A partly filled 5f shell has several states in r²SCAN, and a calculation can end in one that is up to 0.1 eV per atom above the lowest, with another gap and another ranking of the magnetic orders.", "r²SCAN puts the filled 5f levels of plutonium too high and the empty ones too low, so the real gap may be much wider than r²SCAN's.", "The ground state's values with spin–orbit coupling are our DFT code's without it, plus the changes that VASP finds in r²SCAN, since our DFT code can't add it with our PAW files that hold 4f electrons in the core.", "r²SCAN can choose the wrong magnetic order, or give one to a crystal that really has none."], "caution": "The crystal's structure or ground state is in some doubt; see the notes after the results.", "values": {"band_gap_eV": 2.03, "gap_type": "indirect", "least_direct_gap_eV": 2.07, "band_gap_with_spin_orbit_eV": null}, "structure": {"cell": {"a": 5.964, "b": 9.647, "c": 3.579}, "sites": [["Sm", "4g", 0.0735, 0.3227, 0], ["Pu", "2b", 0, 0, 0.5], ["N", "4g", 0.2308, 0.0499, 0], ["N", "4h", 0.1324, 0.8126, 0.5]], "relaxed_in": "r²SCAN", "starting_structure": "a calculated one from the Alexandria database"}, "ground_state": {"method": "r²SCAN", "program": "our DFT code", "energy_above_hull_meV_per_atom": 0, "band_gap_eV": 0.71, "band_gap_with_spin_orbit_eV": 0.59, "magnetic_order_without_4f_moments": "antiferromagnetic"}, "notes_on_the_results": {"notes": ["HSE06 with spin–orbit coupling isn't set up here for magnets. The change that the coupling makes in VASP's r²SCAN would leave a gap of 1.92 eV, but what it does to this partly filled shell there needn't hold in HSE06.", "The remaining notes are on the crystal's structure and ground state.", "The ground state's moments on plutonium are the spins alone, without the orbital moments that spin–orbit coupling brings. The real moments on plutonium, and their order, may be quite different, or they may vanish.", "The ground state's band edges weren't searched for again with spin–orbit coupling, so its gap with that may be too wide."]}, "run_times": {"this_property": ["Our DFT code, HSE06 single point with band energies, 2 runs (28 atoms, 24 k-points, bands at 9 k-points, spin-polarised): 36 to 76 min each on 16 vCPUs (Intel Xeon).", "Our DFT code, PBEsol+U single point, 2 runs (28 atoms, 6 k-points, spin-polarised): 37 to 49 s each on 4 vCPUs (Intel Xeon).", "Our DFT code, PBEsol+U search for the lowest filling of the orbitals (28 atoms, 6 k-points, spin-polarised, light settings): 9.1 min on 4 vCPUs (Intel Xeon).", "Together these used 31 vCPU-hours."]}}